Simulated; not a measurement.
{"series": "The asymmetric 19.1° tilt boundary about [111], (-1 5 -4)/(-1 2 -1) in cubic conductors", "what_changes": "the conductor", "about": "These values are gathered from the members' own records, and the series may have further members that aren't given here. A pair of members is compared in the methods that have both. The methods disagree on it if two put it in opposite orders, each by more than any stated margin, and it's otherwise too close to tell if one is within that margin. Signs are counted likewise. A percentage is null where the mean size is within the margin. Agreement between methods doesn't show that they're right.", "quantities": [{"quantity": "the specific resistance at 300 K, in fΩ m²", "methods_and_checks": ["Plane-wave DFT, of one flat boundary in a small repeat, which r²SCAN relaxed from learned potentials' proposals. A resistance is from the Landauer transmission, and leaves out the perfect crystals' ballistic one. This method missed its lab check. As a share of what measured polycrystals show for each boundary crossed, which is itself uncertain by up to twofold, the median resistance of three to five clean general boundaries was about 110% in Al, 30% in Cu and 30% in Ni. Against less certain measurements it was about 110% in Ag, 50% in Au and 90% in Mo. In Zn the search gave too few boundaries to compare. Earlier studies by this method missed too, as real boundaries in bulk metals resisted more than the calculated ones. These energies haven't been compared with measurements."], "members": [{"member": "Cu (fcc)", "note": "Fewer than two of the independent searches ended on a form that r²SCAN puts within 0.03 J/m² of this one, so a lower one may well exist. A candidate that r²SCAN put 0.67 J/m² (75%) lower was set aside, since even a grain's middle had left the crystal's sites. That gain may come only from the cell's two boundaries meeting, but between thicker grains this one may spread further. Atoms in the middle between the two boundaries lie up to 0.3 Å from the crystal's sites, so the junction is strained where it meets the perfect crystals, and a longer cell may give other values. In r²SCAN, PBEsol and LAK: a crystal's potential in the slab strays from its bulk's by over 0.15 eV somewhere, so the slab may be too short.", "r²SCAN": 0.15, "PBEsol": 0.149, "LAK": 0.153}, {"member": "Ir (fcc)", "r²SCAN": 0.605, "PBEsol": 0.594, "LAK": 0.633}, {"member": "Rh (fcc)", "note": "In r²SCAN another form, within 0.01 J/m² of this one, resists 5% more.", "r²SCAN": 0.38, "PBEsol": 0.388, "LAK": 0.367}], "agreement": {"margin": 0.02, "all methods": {"on_each_member's_sign": {"agree": 3, "disagree": 0}, "on_each_pair's_order": {"agree": 3, "disagree": 0}}, "PBEsol against r²SCAN": {"on_each_member's_sign": {"agree": 3, "disagree": 0}, "on_each_pair's_order": {"agree": 3, "disagree": 0}, "mean_difference": -0.00133, "mean_absolute_difference_as_percent_of_the_mean_size": 1.8, "mean_absolute_difference_in_changes_between_members_as_percent_of_their_mean_size": 4.2}, "LAK against r²SCAN": {"on_each_member's_sign": {"agree": 3, "disagree": 0}, "on_each_pair's_order": {"agree": 3, "disagree": 0}, "mean_difference": 0.006, "mean_absolute_difference_as_percent_of_the_mean_size": 3.9, "mean_absolute_difference_in_changes_between_members_as_percent_of_their_mean_size": 9.0}}}, {"quantity": "the energy, in J/m²", "methods_and_checks": ["Plane-wave DFT, of one flat boundary in a small repeat, which r²SCAN relaxed from learned potentials' proposals. A resistance is from the Landauer transmission, and leaves out the perfect crystals' ballistic one. This method missed its lab check. As a share of what measured polycrystals show for each boundary crossed, which is itself uncertain by up to twofold, the median resistance of three to five clean general boundaries was about 110% in Al, 30% in Cu and 30% in Ni. Against less certain measurements it was about 110% in Ag, 50% in Au and 90% in Mo. In Zn the search gave too few boundaries to compare. Earlier studies by this method missed too, as real boundaries in bulk metals resisted more than the calculated ones. These energies haven't been compared with measurements."], "members": [{"member": "Cu (fcc)", "note": "Fewer than two of the independent searches ended on a form that r²SCAN puts within 0.03 J/m² of this one, so a lower one may well exist. A candidate that r²SCAN put 0.67 J/m² (75%) lower was set aside, since even a grain's middle had left the crystal's sites. That gain may come only from the cell's two boundaries meeting, but between thicker grains this one may spread further. Atoms in the middle between the two boundaries lie up to 0.3 Å from the crystal's sites, so the junction is strained where it meets the perfect crystals, and a longer cell may give other values. In r²SCAN, PBEsol and LAK: a crystal's potential in the slab strays from its bulk's by over 0.15 eV somewhere, so the slab may be too short.", "r²SCAN": 0.9, "PBEsol": 0.93, "RPBE": 0.73}, {"member": "Ir (fcc)", "r²SCAN": 1.98, "PBEsol": 2.14, "RPBE": 1.81}, {"member": "Rh (fcc)", "note": "In r²SCAN another form, within 0.01 J/m² of this one, resists 5% more.", "r²SCAN": 1.62, "PBEsol": 1.78, "RPBE": 1.46}], "agreement": {"margin": 0.03, "all methods": {"on_each_member's_sign": {"agree": 3, "disagree": 0}, "on_each_pair's_order": {"agree": 3, "disagree": 0}}, "PBEsol against r²SCAN": {"on_each_member's_sign": {"agree": 3, "disagree": 0}, "on_each_pair's_order": {"agree": 3, "disagree": 0}, "mean_difference": 0.117, "mean_absolute_difference_as_percent_of_the_mean_size": 7.8, "mean_absolute_difference_in_changes_between_members_as_percent_of_their_mean_size": 12.0}, "RPBE against r²SCAN": {"on_each_member's_sign": {"agree": 3, "disagree": 0}, "on_each_pair's_order": {"agree": 3, "disagree": 0}, "mean_difference": -0.167, "mean_absolute_difference_as_percent_of_the_mean_size": 11.1, "mean_absolute_difference_in_changes_between_members_as_percent_of_their_mean_size": 0.9}}}]}